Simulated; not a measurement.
{"formula": "CrGa2", "space_group": "P4/mmm", "property": "relaxed structure and formation energy", "method": {"name": "r²SCAN", "program": "dft", "known_error": "On magnetic metals in our tests, it missed measured formation enthalpies by 0.08 eV per atom and volumes by 2% on average. Its competing phases and elements may have used any of our builds. Put on one zero, their energies agreed within 0.13 meV per atom in nine of ten, but about one magnetic run in fifty ended in another state."}, "notes": ["A learned potential took the relaxation's first steps, and DFT finished it. No distortion of lower symmetry was looked for, except any that an order of spins or orbitals brings, so the crystal may be unstable against one.", "The hull is built from a list of measured and predicted phases of these elements, in the same method. Most of those were relaxed by a learned potential and then loosely by DFT, which in a few left the potential's cell as it was.", "In our tests the cohesive energies of 22 transition metals missed by 0.4 eV per atom on average, and a compound carries its elements' errors in proportion.", "The states at the Fermi level are averaged over about 0.1 eV.", "Our list of phases has no other structure of this formula, so none was compared.", "r²SCAN puts the magnetic metals Cr, Fe and Co too low in energy beside many of their compounds, so one that has been made can seem unstable, most of all where that element is among its competing phases. In our tests, the formation energies of CoSb, Co₂P, Zr₂Co, HfCo₂, FeGe, FeSi and Cr₃Si lay about 0.1 to 0.2 eV per atom above measured ones, but those of Pt's alloys with Cr or Fe (CrPt₃, FePt, FePt₃ and Fe₃Pt) lay about as far below.", "r²SCAN can give a metal moments that are too large, or that the real one lacks, and can choose the wrong order.", "r²SCAN's large moments on Cr made several metals' volumes over 5% too large in our tests."], "values": {"formation_energy_eV_per_atom": -0.077, "energy_above_hull_meV_per_atom": 37, "cohesive_energy_eV_per_atom": 3.13, "band_gap_eV": 0.0, "states_at_fermi_level_per_eV_per_atom": 0.5, "unenhanced_sommerfeld_coefficient_mJ_per_K2_per_mol_of_atoms": 1.17, "density_g_per_cm3": 6.18, "volume_Å3_per_atom": 17.14, "magnetic_order": "antiferromagnetic", "kind_of_order_is_decided_in_this_method": true, "net_moment_μB_per_formula_unit": 0.0, "dimensions_of_bonding": 3, "is_polar": false, "nearest_neighbours_Å": {"Cr–Ga": 2.57}, "neighbours": {"Cr": "8 Ga at 2.57 Å and 2 Cr at 2.68 Å", "Ga": "4 Cr at 2.57 Å and 6 Ga (2 at 2.68 and 4 at 3.10 Å)"}, "lowest_mixture_of_other_formulas": [{"formula": "CrGa4", "space_group": "Im-3m", "share_of_atoms": 0.556, "formation_energy_eV_per_atom": -0.105, "structure_is_from": "the Materials Project"}, {"formula": "CrGa", "space_group": "P4/mmm", "share_of_atoms": 0.444, "formation_energy_eV_per_atom": -0.126, "structure_is_by_analogy": true}], "energy_above_that_mixture_meV_per_atom": 37}, "structure": {"cell": {"a": 4.379, "c": 2.682}, "sites": [["Cr", "1a", 0, 0, 0], ["Ga", "2e", 0, 0.5, 0.5]], "relaxed_in": "r²SCAN", "before_relaxation": {"source": "a calculated one from the Open Quantum Materials Database", "space_group": "P4/mmm", "cell": {"a": 4.362, "c": 2.588}, "sites": [["Cr", "1a", 0, 0, 0], ["Ga", "2e", 0, 0.5, 0.5]]}}, "notes_on_the_results": {"notes": ["The formation energy is relative to antiferromagnetic bcc Cr and α-Ga.", "The relaxed crystal is itself among the listed phases, one from OQMD."]}, "run_times": {"relaxation_and_ground_state": ["The learned potential PET-OMat, first guess at the structure, which DFT may not use (3 atoms): 11 s on 4 vCPUs (AMD EPYC).", "r²SCAN single point (3 atoms, 180 k-points, spin-polarised): 4 s on 4 vCPUs (Intel Xeon 6975P-C).", "r²SCAN relaxation, 2 runs (3 atoms, spin-polarised, 5 steps): 11 s (720 k-points) and 36 s (4,320 k-points) on 4 vCPUs (Intel Xeon 6975P-C).", "r²SCAN single point, 25 runs: from 6 s (3 atoms, 882 k-points, light settings) to 19 s (12 atoms, 256 k-points, spin-polarised, light settings) on 4 vCPUs (AMD EPYC), summing to 4.3 min.", "r²SCAN single point (12 atoms, 256 k-points, spin-polarised, light settings): 10 s on 16 vCPUs (AMD EPYC).", "r²SCAN relaxation, 2 runs (spin-polarised): 14 s (3 atoms, 648 k-points, 6 steps) and 17 s (6 atoms, 360 k-points, 5 steps) on 4 vCPUs (AMD EPYC).", "r²SCAN relaxation, 5 runs (spin-polarised): from 8 s (6 atoms, 350 k-points, 6 steps) to 15 s (12 atoms, 196 k-points, 7 steps) on 16 vCPUs (AMD EPYC), summing to 61 s.", "r²SCAN single point with band energies (6 atoms, 864 k-points, bands at 207 k-points, spin-polarised): 9 s on 16 vCPUs (AMD EPYC).", "Together these used 45 vCPU-minutes."]}}